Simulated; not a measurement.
{"film": "amorphous Na₂Si₂O₅", "gas": "H₂O", "method": "Plane-wave PAW DFT in VASP 6.6.1, at Γ, in fixed periodic cells with one neutral molecule or atom of the gas. The learned potential PET-MAD-S 1.6, with D3, proposed the sites and paths, and chose the optimiser's steps. Any structure here was then relaxed on r²SCAN+rVV10's own forces, with a cutoff of 400 eV and VASP's standard PAW datasets for most non-metals. Those settings also gave the vibrations, and leave multiple bonds such as N₂'s about 1% too long. Energies are single points at those structures, with more accurate datasets and a cutoff of 600 eV, in r²SCAN+rVV10, rev-vdW-DF2, PBE0-D3(BJ) and r²SCAN. The last lacks long-range dispersion, and any of them may prefer another site or path than the first's. Spin is assumed to be absent. Energies have no zero-point or thermal term, unless they say so.", "cells": "The film is modelled by 6 periodic cells, with no surface, which were chosen from 8 for a low energy, a wide gap and few dangling bonds. First the learned potential PET-MAD-S 1.6 quenched them from the melt at a median of about 70 K/ps, with springs to keep hot anions from pairing. r²SCAN, in an earlier build of our DFT code, then aged each by keeping whichever of over 100 local disturbances lowered it, and r²SCAN+rVV10 relaxed it to zero stress. This case tried 5 of them, with their atoms relaxed again in VASP.", "check_against_measurements": "This case has no verdict of its own. r²SCAN+rVV10's medians, with zero-point energy, were compared with measurements by marks that were set beforehand. For He, Ne, H₂, O₂, Ar and N₂ in plain, melt-quenched amorphous SiO₂ they're 0.07 eV from silica glass's heats of solution on average, and five bind too strongly. That passes the mark of 0.1 eV, but is 64% of their mean size, so it shows little more than that they're small. SiO₂ of ordinary density that was built by bond switching does the same.", "known_errors": "These are in r²SCAN+rVV10, with percentages of the values' mean size. A case's cells scatter by 0.12 eV (33%) on average, as a standard deviation, so a median of five is itself rough. In cells of 22 films, nearly all of light elements, eight k-points, relaxing at the final settings, or single points in a second code (our DFT code) each moved the value by at most 0.006 eV (under 2%) on average, as did eight copies of the cell with one molecule, in the learned potential. A harder search from another seed found a site more than 0.05 eV lower in 1 of 30 cells, by 0.38 eV (57% of that one).", "film_alone": {"atoms_in_a_cell": {"Na": 24, "O": 60, "Si": 24}, "density_g_per_cm3": 2.49, "median_gap_at_Γ_eV": {"r²SCAN+rVV10": 4.05, "rev-vdW-DF2": 3.43, "PBE0-D3(BJ)": 6.0, "r²SCAN": 4.17}}, "definitions": "A cell's energy of solution is that of moving one molecule or atom from the vacuum to the lowest site found in that cell, and is negative where it binds. The gas has to stay whole, with no new covalent bond, though it may bind to a metal's ion, and H₂O, NH₃, HF and H₂ to any cation. The potential relaxed it from dozens of starts in each cell, and r²SCAN+rVV10 from the lowest few of those. A real film also has rare sites that cells so small lack, which could hold the first of a gas more tightly. The gas's vibrations are harmonic, with the film held. One whose force constant is negative or under 0.05 eV/Å² is listed as soft, and is raised to that wherever it's used. The film's strain energy is that of its atoms as they stand, with the gas taken away, minus the relaxed film's. Two of the film's atoms count as bonded up to 0.33 Å beyond their covalent radii's sum, but not a metal to a metal, Si or Ge, nor two cations that only share an edge. A bond is listed as broken or made only if their distance also changes by more than 0.5 Å.", "cells_with_a_value": 5, "doubts": ["Some of these results are doubtful; see the notes after them."], "free_gas_in_r²SCAN+rVV10": {"bonds_Å": [0.964, 0.965], "wavenumbers_per_cm": [1610, 3790, 3910]}, "median_energy_of_solution_eV": {"r²SCAN+rVV10": -1.32, "rev-vdW-DF2": -1.03, "PBE0-D3(BJ)": -1.25, "r²SCAN": -1.14}, "methods_with_dispersion_agree": {"on_the_sign": true, "spread_eV": 0.29, "as_a_percent_of_r²SCAN+rVV10's": 22}, "r²SCAN+rVV10's_median_with_the_gas's_zero-point_energy_eV": -1.2, "by_cell": {"cell 1": {"energy_above_the_free_gas_eV": {"r²SCAN+rVV10": -1.15, "rev-vdW-DF2": -0.9, "PBE0-D3(BJ)": -1.08, "r²SCAN": -0.96}, "r²SCAN+rVV10": {"zero-point_energy_above_the_free_gas's_eV": 0.11, "gas's_wavenumbers_per_cm": [180, 210, 310, 760, 860, 1100, 1650, 2630, 3400], "gas's_bonds_Å": [0.985, 1.025], "nearest_contacts_Å": "H···O 1.51, H···O 1.81, O···Na 2.35, H···Na 2.36, H···Na 2.40, H···Na 2.48", "gas's_Bader_charge": -0.09, "from_its_centre_to_the_untouched_film's_nearest_atom_Å": 0.79, "film's_largest_move_Å": "Na 2.19", "film's_strain_energy_eV": 0.37, "part_of_that_which_stays_once_the_film_is_relaxed_without_the_gas_eV": 0.07, "film's_bonds_changed": {"broken": {"Na–O": 3}, "made": {"Na–O": 3}}, "gas's_atoms_from_its_centre_Å": "O 0.02 -0.01 0.06; H -0.09 0.86 -0.39; H -0.21 -0.72 -0.64", "film's_atoms_within_4_Å_of_that_centre": "Na -0.85 -0.16 2.24; O -0.37 -1.95 -1.49; Na 2.05 -1.38 -0.74; O -0.70 2.38 -1.14; Na -2.15 1.64 0.56; Na -1.85 -2.34 0.26; O -0.64 2.05 2.31; O -2.91 -0.49 1.14; O 3.20 0.20 0.47; O 1.92 -0.96 2.49; O -2.26 -0.41 -2.45; Na -0.63 1.37 -3.11; O 1.17 3.21 0.66; Si 2.86 0.32 2.00; Si 0.82 2.63 2.21; Si -1.55 -1.94 -2.58; O 2.02 1.60 2.54; Si 0.03 3.61 -0.46; O 0.97 0.00 -3.83"}}, "cell 2": {"energy_above_the_free_gas_eV": {"r²SCAN+rVV10": -1.32, "rev-vdW-DF2": -1.12, "PBE0-D3(BJ)": -1.26, "r²SCAN": -1.14}, "r²SCAN+rVV10": {"zero-point_energy_above_the_free_gas's_eV": 0.12, "gas's_wavenumbers_per_cm": [160, 250, 310, 770, 1020, 1100, 1590, 2910, 3120], "gas's_bonds_Å": [0.998, 1.008], "nearest_contacts_Å": "H···O 1.58, H···O 1.65, H···Na 2.21, H···Na 2.22, O···Na 2.32, H···Si 2.57", "gas's_Bader_charge": -0.09, "from_its_centre_to_the_untouched_film's_nearest_atom_Å": 2.34, "film's_largest_move_Å": "Na 0.23", "film's_strain_energy_eV": 0.19, "film's_bonds_changed": "none", "gas's_atoms_from_its_centre_Å": "O 0.06 0.00 0.00; H -0.53 0.27 -0.75; H -0.49 -0.27 0.79", "film's_atoms_within_4_Å_of_that_centre": "Na 2.11 0.32 -1.07; Na -0.46 1.81 1.51; Na -0.58 -1.74 -1.69; O -1.17 -0.28 2.22; O -1.28 0.43 -2.22; O -1.71 2.69 -0.77; O 1.82 -1.58 -2.22; Si -2.04 1.80 -2.16; O 2.78 -1.78 1.44; Na 0.67 -1.58 3.21; O 2.17 2.63 -1.34; O 2.24 0.24 2.90; O 3.59 0.68 0.64; Si -2.26 -1.31 2.77; Si 3.36 -0.30 1.83"}}, "cell 3": {"energy_above_the_free_gas_eV": {"r²SCAN+rVV10": -1.39, "rev-vdW-DF2": -1.18, "PBE0-D3(BJ)": -1.33, "r²SCAN": -1.21}, "r²SCAN+rVV10": {"zero-point_energy_above_the_free_gas's_eV": 0.11, "gas's_wavenumbers_per_cm": [240, 270, 310, 810, 1000, 1090, 1650, 2630, 3130], "gas's_bonds_Å": [0.998, 1.026], "nearest_contacts_Å": "H···O 1.56, H···O 1.63, O···Na 2.26, O···Na 2.27, H···Si 2.56, H···Na 2.85", "gas's_Bader_charge": -0.08, "from_its_centre_to_the_untouched_film's_nearest_atom_Å": 1.42, "film's_largest_move_Å": "Na 1.50", "film's_strain_energy_eV": 0.61, "film's_bonds_changed": {"broken": {"Na–O": 4}, "made": {"Na–O": 2}}, "gas's_atoms_from_its_centre_Å": "O 0.04 -0.04 -0.04; H -0.94 -0.13 0.24; H 0.35 0.78 0.43", "film's_atoms_within_4_Å_of_that_centre": "Na 1.06 -1.14 1.65; Na 0.31 0.47 -2.22; O -2.42 -0.05 0.73; O 1.07 1.94 1.32; O -2.00 -1.49 -2.14; O -0.88 -2.24 2.31; Si -3.13 1.18 0.03; O -1.21 -3.14 -0.20; O 0.80 2.67 -1.93; O -2.81 1.03 -1.65; Na -0.53 3.41 -0.22; O 2.23 -0.54 -2.81; Na 2.61 2.49 -0.43; Na -2.36 -0.58 2.78; Na 3.53 -0.95 -0.88; O -2.65 2.66 0.37; Si -2.81 -0.19 -2.69; Si -1.61 -3.31 1.41; Si -2.21 -2.96 -1.49; Si 0.95 2.94 2.52"}}, "cell 4": {"energy_above_the_free_gas_eV": {"r²SCAN+rVV10": -1.34, "rev-vdW-DF2": -1.03, "PBE0-D3(BJ)": -1.25, "r²SCAN": -1.14}, "r²SCAN+rVV10": {"zero-point_energy_above_the_free_gas's_eV": 0.12, "gas's_wavenumbers_per_cm": [170, 250, 370, 800, 960, 1070, 1710, 2850, 3070], "gas's_bonds_Å": [1.004, 1.011], "nearest_contacts_Å": "H···O 1.55, H···O 1.62, O···Na 2.25, H···Na 2.26, H···Na 2.29, O···Na 2.46", "gas's_Bader_charge": -0.08, "from_its_centre_to_the_untouched_film's_nearest_atom_Å": 1.88, "film's_largest_move_Å": "Na 1.96", "film's_strain_energy_eV": 0.41, "part_of_that_which_stays_once_the_film_is_relaxed_without_the_gas_eV": 0.11, "film's_bonds_changed": {"broken": {"Na–O": 2}, "made": {"Na–O": 2}}, "gas's_atoms_from_its_centre_Å": "O -0.04 0.05 0.03; H 0.69 0.12 -0.66; H -0.09 -0.94 0.14", "film's_atoms_within_4_Å_of_that_centre": "Na -2.11 0.91 0.23; Na 2.20 -0.73 0.79; Na 0.41 1.32 2.09; O 1.98 0.22 -1.53; O 0.47 -2.46 0.24; Na 0.67 2.17 -1.68; O -0.58 3.07 0.20; O -2.09 0.89 2.41; O 1.81 -0.52 2.94; O -3.12 -1.77 -0.85; Si 0.19 -3.59 -0.80; Si 3.47 0.73 -1.23; Na 2.53 -1.86 -2.18; O -1.09 -3.24 -1.78; Na 1.53 -2.87 2.08; O 3.84 0.84 0.30"}}, "cell 5": {"energy_above_the_free_gas_eV": {"r²SCAN+rVV10": -1.21, "rev-vdW-DF2": -1.01, "PBE0-D3(BJ)": -1.14, "r²SCAN": -1.01}, "r²SCAN+rVV10": {"zero-point_energy_above_the_free_gas's_eV": 0.12, "gas's_wavenumbers_per_cm": [180, 200, 360, 690, 880, 1080, 1690, 2940, 3210], "gas's_bonds_Å": [0.998, 1.009], "nearest_contacts_Å": "H···O 1.58, H···O 1.72, H···Na 2.21, O···Na 2.29, H···Na 2.45, H···O 2.61", "gas's_Bader_charge": -0.08, "from_its_centre_to_the_untouched_film's_nearest_atom_Å": 2.28, "film's_largest_move_Å": "Na 0.90", "film's_strain_energy_eV": 0.51, "film's_bonds_changed": {"broken": {"Na–O": 2}, "made": {"Na–O": 1}}, "gas's_atoms_from_its_centre_Å": "O 0.03 -0.07 0.00; H 0.02 0.68 -0.68; H -0.43 0.42 0.73", "film's_atoms_within_4_Å_of_that_centre": "Na -1.68 -0.43 -1.55; Na 1.53 -1.22 1.28; O -0.70 1.67 -1.68; O -1.12 1.59 1.79; O -0.47 -1.82 2.07; Na -0.73 -2.72 -0.06; Na 0.12 0.34 3.12; Na -2.37 2.32 -0.18; O 2.94 -1.80 -0.33; Na 1.23 0.39 -3.32; O 3.53 0.72 -0.41; Na -2.57 -0.04 2.59; Si -0.09 3.11 -1.91; O -1.08 -0.26 -3.76; O 2.12 -0.61 3.26; O -3.79 -0.98 0.69; Si 3.71 -0.69 -1.28"}}}, "notes_on_the_results": {"doubts": ["The gas broke up or bonded to the film in 32 of the learned potential's 1238 relaxations to a site. Those runs are left out. Many starts force it into tight places, so that share isn't a likelihood. Such a reaction could hold it more tightly, or carry it through in another form."]}, "run_times": ["r²SCAN+rVV10 relaxation and vibrations of the free gas, in VASP (3 atoms): 507 s on 16 vCPUs (Intel Xeon).", "single points in r²SCAN+rVV10, then rev-vdW-DF2, then r²SCAN, then PBE0-D3(BJ), in VASP, 16 runs (3 to 111 atoms): 158 to 2,031 s each on 16 vCPUs (AMD EPYC, Intel Xeon).", "r²SCAN+rVV10 relaxation of the film alone, in VASP, 14 runs (108 atoms): 309 to 1,586 s each on 16 vCPUs (AMD EPYC, Intel Xeon).", "the search for sites and paths with the learned potential PET-MAD-S 1.6, 5 runs (111 atoms): 8,928 to 11,911 s each on 16 vCPUs (AMD EPYC).", "r²SCAN+rVV10 relaxation of the gas at a site, in VASP, 17 runs (111 atoms): 308 to 1,066 s each on 16 vCPUs (AMD EPYC, Intel Xeon).", "r²SCAN+rVV10 search for the saddle at a top, in VASP, 29 runs (111 atoms): 551 to 7,965 s each on 16 vCPUs (AMD EPYC, Intel Xeon).", "r²SCAN+rVV10 relaxations from both sides of the highest top, in VASP, 5 runs (111 atoms): 2,233 to 6,678 s each on 16 vCPUs (AMD EPYC, Intel Xeon).", "single points in r²SCAN+rVV10, in VASP, 10 runs (108 atoms): 251 to 431 s each on 16 vCPUs (AMD EPYC, Intel Xeon).", "r²SCAN+rVV10 vibrations of the gas in the held film, in VASP, 10 runs (111 atoms): 1,331 to 2,574 s each on 16 vCPUs (AMD EPYC, Intel Xeon)."]}